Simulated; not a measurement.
{"series": "4 layers of WS₂, stacked as AbA BcB CaC AbA", "what_changes": "the density of added electrons", "about": "These values are gathered from the members' own records, and the series may have further members that aren't given here. A pair of members is compared in the methods that have both. The methods disagree on it if two put it in opposite orders, each by more than any stated margin, and it's otherwise too close to tell if one is within that margin. Signs are counted likewise. A percentage is null where the mean size is within the margin. Agreement between methods doesn't show that they're right.", "quantities": [{"quantity": "the potential's step in the stack, in mV", "methods_and_checks": ["Plane-wave PAW DFT in VASP, for free-standing layers with static nuclei, each in its method's own structure. Each layer's type of structure is assumed, and it may never have been made in that form. A stacking's letters are its planes' sites from the bottom, with capitals for the anions and a space between layers. A step is the electrostatic potential in the vacuum above less that below. With carriers, r²SCAN+rVV10's steps are 38% off those measured in bilayers over one gate, and mostly too high. The atoms are held."], "members": [{"member": "−3×10¹³ electrons/cm²", "r²SCAN+rVV10": -48.9, "rev-vdW-DF2": -63.9, "rev-vdW-DF2 with spin–orbit coupling": -62.7, "LDA": -105.3}, {"member": "−1×10¹³ electrons/cm²", "r²SCAN+rVV10": -108.9, "rev-vdW-DF2": -128.9, "rev-vdW-DF2 with spin–orbit coupling": -127.9, "LDA": -182.3}, {"member": "−0.3×10¹³ electrons/cm²", "r²SCAN+rVV10": -144.3, "rev-vdW-DF2": -165.3, "rev-vdW-DF2 with spin–orbit coupling": -164.1, "LDA": -220.2}, {"member": "0×10¹³ electrons/cm²", "r²SCAN+rVV10": -162.2, "rev-vdW-DF2": -183.3, "rev-vdW-DF2 with spin–orbit coupling": -182.1, "LDA": -238.3}, {"member": "+0.3×10¹³ electrons/cm²", "r²SCAN+rVV10": -121.3, "rev-vdW-DF2": -156.3, "rev-vdW-DF2 with spin–orbit coupling": -153.2, "LDA": -212.2}, {"member": "+1×10¹³ electrons/cm²", "r²SCAN+rVV10": -61.5, "rev-vdW-DF2": -105.6, "rev-vdW-DF2 with spin–orbit coupling": -99.3, "LDA": -159.7}, {"member": "+3×10¹³ electrons/cm²", "r²SCAN+rVV10": -18.4, "rev-vdW-DF2": -28.2, "rev-vdW-DF2 with spin–orbit coupling": -21.8, "LDA": -63.5}], "agreement": {"margin": 0.5, "all methods": {"on_each_member's_sign": {"agree": 7, "disagree": 0}, "on_each_pair's_order": {"agree": 21, "disagree": 0}}, "rev-vdW-DF2 against r²SCAN+rVV10": {"on_each_member's_sign": {"agree": 7, "disagree": 0}, "on_each_pair's_order": {"agree": 21, "disagree": 0}, "mean_difference": -23.7, "mean_absolute_difference_as_percent_of_the_mean_size": 24.9, "mean_absolute_difference_in_changes_between_members_as_percent_of_their_mean_size": 21.1}, "rev-vdW-DF2 with spin–orbit coupling against r²SCAN+rVV10": {"on_each_member's_sign": {"agree": 7, "disagree": 0}, "on_each_pair's_order": {"agree": 21, "disagree": 0}, "mean_difference": -20.8, "mean_absolute_difference_as_percent_of_the_mean_size": 21.9, "mean_absolute_difference_in_changes_between_members_as_percent_of_their_mean_size": 20.6}, "LDA against r²SCAN+rVV10": {"on_each_member's_sign": {"agree": 7, "disagree": 0}, "on_each_pair's_order": {"agree": 21, "disagree": 0}, "mean_difference": -73.7, "mean_absolute_difference_as_percent_of_the_mean_size": 77.5, "mean_absolute_difference_in_changes_between_members_as_percent_of_their_mean_size": 33.9}}}]}